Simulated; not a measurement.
{"formula": "Y2Ge2O7", "space_group": "P4_32_12", "property": "thermal expansion", "method": {"name": "the quasi-harmonic approximation to first order (Grüneisen's relation), by finite displacements in r²SCAN", "program": "The DFT code for the forces and stresses, with our own scripts for the phonons and their sums", "known_error": "In our test of r²SCAN on 31 insulators without moments, mostly simple and all bonded in three dimensions, the mean coefficient near 300 K was typically 9% from the measured one, and nine in ten were within 20%, while the seven whose axes were compared, all uniaxial, were typically 1 × 10⁻⁶/K off along an axis and 4 at worst, which a crystal that expands more may exceed."}, "notes": ["The phonons are frozen waves at one special wavevector, in a supercell of 88 atoms, with the crystal pulled and pushed by up to 0.8%.", "The modes and the stiffness are kept as at 0 K, so above 300 K a real crystal's coefficient usually rises further than these do.", "The full quasi-harmonic approximation, which lets the crystal soften as it swells and here, as a simplification, takes each frequency as a straight line in the strain, tends to overshoot in insulators.", "The listed modes are at the volume of 0 K, and their Grüneisen parameters are for pressure from all sides. A single mode's is less sure than a group's, above all at a low frequency.", "Left out are defects, melting and other changes of phase, and any anharmonicity beyond the modes' shift with strain.", "A mean coefficient is over the directions, and at one temperature unless a range is named. The bulk moduli are Reuss's bound. Those at 0 and 300 K are the static lattice's at those temperatures' volumes, so they have only the softening that comes from swelling. The modes are grouped by frequency, and their Grüneisen parameters are weighted by heat capacity. Those, the thermal pressures and any compliances are at the volume of 0 K with zero-point motion, and the mean coefficient is the thermal pressure over three times the modulus there.", "The remaining notes are on the crystal's structure and ground state.", "A real form can lie above another if it is made at high pressure or temperature. DFT can also misrank two forms, as r²SCAN puts rutile above anatase, and hcp Co above bcc.", "The gap in r²SCAN is typically 20 to 30% too narrow, by our tests."], "structure": {"cell": {"a": 6.814, "c": 12.411}, "sites": [["Y", "8b", 0.1243, 0.3527, 0.385], ["Ge", "8b", 0.0993, 0.1527, 0.8696], ["O", "4a", 0.196, 0.196, 0], ["O", "8b", 0.0313, 0.077, 0.6264], ["O", "8b", 0.0627, 0.6619, 0.3214], ["O", "8b", 0.143, 0.3151, 0.205]], "relaxed_in": "r²SCAN", "starting_structure": "a measured one from the Crystallography Open Database"}, "values": {"mean_linear_expansion_at_300_K_1e-6_per_K": 4.1, "expansion_by_axis_at_300_K_1e-6_per_K": {"a": 4.7, "b": 4.7, "c": 2.9}, "thermal_pressure_by_axis_at_300_K_MPa_per_K": {"a": 1.9, "b": 1.9, "c": 1.6}, "compliances_at_0_K_per_TPa": {"S11 + S12": 3.32, "S13": -0.99, "S33": 4.25}, "mean_linear_expansion_by_temperature_1e-6_per_K": {"100 K": 1.2, "200 K": 3.0, "300 K": 4.1, "400 K": 4.7, "500 K": 5.1, "700 K": 5.5, "1000 K": 5.7, "1300 K": 5.8}, "mean_linear_expansion_from_300_to_1000_K_1e-6_per_K": 5.3, "fully_quasi_harmonic_expansion_at_300_K_1e-6_per_K": 4.1, "mean_gruneisen_parameter_at_300_K": 0.75, "mean_frequency_by_third_of_the_modes_cm-1": {"lowest": 149, "middle": 311, "highest": 669}, "gruneisen_parameter_by_third_of_the_modes": {"lowest": 0.4, "middle": 0.9, "highest": 1.1}, "part_of_mean_expansion_by_third_of_the_modes_1e-6_per_K": {"lowest": 0.9, "middle": 1.9, "highest": 1.2}, "thermal_pressure_at_300_K_MPa_per_K": 1.8, "zero_point_swelling_percent_of_volume": 0.57, "volume_at_300_K_Å3_per_atom": 13.19, "density_at_300_K_g_per_cm3": 4.98, "static_bulk_modulus_GPa": 148, "bulk_modulus_at_0_K_GPa": 145, "bulk_modulus_at_300_K_GPa": 144, "heat_capacity_at_constant_pressure_at_300_K_J_per_K_mol_atoms": 18.8, "specific_heat_at_300_K_J_per_g_K": 0.474, "calculated_wavevectors": [{"at": "R", "modes_as_cm-1_and_gruneisen_parameter": [[71, -0.6], [71, -0.6], [87, 0.4], [87, 0.4], [92, 0.2], [92, 0.2], [93, 0.0], [93, 0.0], [106, 1.0], [106, 1.0], [112, 0.1], [112, 0.1], [124, -0.2], [124, -0.2], [125, 0.2], [125, 0.2], [135, -0.3], [135, -0.3], [145, 0.6], [145, 0.6], [154, 0.3], [154, 0.3], [154, 0.6], [154, 0.6], [163, 0.4], [163, 0.4], [167, 0.5], [167, 0.5], [167, 1.0], [167, 1.0], [177, 1.09], [177, 1.09], [180, 0.78], [180, 0.78], [196, 0.71], [196, 0.71], [198, 0.72], [198, 0.72], [204, 0.85], [204, 0.85], [210, -0.02], [210, -0.02], [220, 0.41], [220, 0.41], [223, 0.35], [223, 0.35], [227, 0.75], [227, 0.75], [237, 0.43], [237, 0.43], [241, 0.71], [241, 0.71], [254, 1.17], [254, 1.17], [255, 1.1], [255, 1.1], [262, 1.75], [262, 1.75], [270, 1.29], [270, 1.29], [283, 0.99], [283, 0.99], [284, 1.25], [284, 1.25], [299, 0.59], [299, 0.59], [307, 0.9], [307, 0.9], [322, 0.74], [322, 0.74], [329, 0.64], [329, 0.64], [335, 0.89], [335, 0.89], [343, 0.91], [343, 0.91], [369, 1.21], [369, 1.21], [380, 1.02], [380, 1.02], [393, 1.04], [393, 1.04], [394, 1.06], [394, 1.06], [420, 1.31], [420, 1.31], [420, 1.0], [420, 1.0], [431, 1.18], [431, 1.18], [435, 1.0], [435, 1.0], [454, 1.16], [454, 1.16], [459, 1.35], [459, 1.35], [474, 1.04], [474, 1.04], [488, 1.14], [488, 1.14], [529, 0.96], [529, 0.96], [535, 1.04], [535, 1.04], [668, 1.27], [668, 1.27], [693, 1.2], [693, 1.2], [700, 1.19], [700, 1.19], [723, 1.17], [723, 1.17], [750, 1.2], [750, 1.2], [754, 1.25], [754, 1.25], [783, 1.22], [783, 1.22], [793, 1.13], [793, 1.13], [800, 1.09], [800, 1.09], [812, 1.07], [812, 1.07], [832, 0.98], [832, 0.98], [852, 0.97], [852, 0.97], [874, 0.75], [874, 0.75], [882, 0.77], [882, 0.77]]}]}, "measured": ["Measured: volume 13.01 Å³/atom (295 K, diffraction).", "Measured: volume 13.02 Å³/atom (diffraction)."], "ground_state": {"method": "r²SCAN", "program": "dft", "energy_above_hull_meV_per_atom": 8, "magnetic_order": "none"}, "notes_on_the_results": {"notes": ["As a check, another set that samples the zone more coarsely (one special wavevector, in a supercell of 88 atoms) gives a mean coefficient of 4.2 × 10⁻⁶/K and a mean Grüneisen parameter of 0.78, both at 300 K. Along an axis the two sets' coefficients differ by up to 0.3 × 10⁻⁶/K. Both sets were chosen by the learned potentials PET-OMAD and PET-MAD, which give 4.0 and 3.9 × 10⁻⁶/K for the mean coefficient at 300 K, on structures that the potentials relaxed and DFT didn't.", "In the coarser set of wavevectors, the Grüneisen parameters of the groups of modes differ by up to 0.05, and their mean frequencies by up to 5%.", "Modes with a negative Grüneisen parameter cancel 3% of what the rest adds to the mean coefficient. In the coarser set that share is 6%.", "In DFT the crystal has no imaginary mode at the wavevectors that were calculated for these numbers, near the volume that zero-point motion gives it. It is stable throughout the zone in the learned potentials PET-OMAD, PET-MAD and PET-OMat, on structures that the potentials relaxed and DFT didn't.", "A separate calculation of its harmonic spectrum, by frozen waves, found no imaginary mode at its own wavevectors.", "The remaining notes are on the crystal's structure and ground state.", "The crystal lies 8 meV per atom above another structure of this formula, one from the Materials Project in space group Fd-3m."]}, "run_times": {"this_property": ["The learned potential PET-OMAD, relaxation, and quasi-harmonic phonons in supercells (44-atom unit cell): 5.5 min on 16 vCPUs (AMD EPYC).", "The learned potential PET-MAD, relaxation, and quasi-harmonic phonons in supercells (44-atom unit cell): 5.8 min on 16 vCPUs (Intel Xeon).", "The learned potential PET-OMat, relaxation, and quasi-harmonic phonons in supercells (44-atom unit cell): 5.5 min on 16 vCPUs (AMD EPYC).", "r²SCAN single point, 242 runs: from 12 s (44 atoms, 75 k-points) to 47 s (88 atoms, 12 k-points) on 16 vCPUs (AMD EPYC), summing to 1.9 h.", "Together these used 35 vCPU-hours."]}}